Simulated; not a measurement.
{"formula": "BaCaGa4O8", "space_group": "Imm2", "property": "spin–orbit splittings at the band edges", "method": {"name": "r²SCAN with spin–orbit coupling", "program": "dft", "known_error": "In our tests on 11 semiconductors with no atom heavier than tellurium, r²SCAN's split-off energies were typically 5% under the measured ones (in Carrier and Wei, arXiv:cond-mat/0403409), while its gaps are usually too narrow, and its spin splittings have had only one test against measurement (Sakano et al., arXiv:1205.3005)."}, "notes": ["The bands, and so the gap, were made self-consistent with spin–orbit coupling, with no atom moved.", "Coordinates of k are in the reciprocal axes of the conventional cell.", "The remaining notes are on the crystal's structure and ground state.", "The gap in r²SCAN is typically 20 to 30% too narrow, by our tests."], "values": {"r²SCAN_gap_without_the_coupling_eV": 3.85, "r²SCAN_gap_with_the_coupling_eV": 3.84, "valence_top_at": "near k = (0, 0.25, 0)", "conduction_bottom_at": "Γ", "valence_spin_splitting_meV": 2, "conduction_spin_splitting_meV": 0, "conduction_spin_splitting_coefficient_α_eV_Å": "under 0.05"}, "structure": {"cell": {"a": 8.236, "b": 9.186, "c": 5.158}, "sites": [["Ba", "2a", 0, 0, 0], ["Ca", "2b", 0, 0.5, 0.4208], ["Ga", "8e", 0.2084, 0.3326, 0.9496], ["O", "4c", 0.1925, 0, 0.5633], ["O", "4d", 0, 0.3262, 0.0786], ["O", "8e", 0.2047, 0.3345, 0.5917]], "relaxed_in": "r²SCAN", "starting_structure": "a measured one from the Crystallography Open Database"}, "ground_state": {"method": "r²SCAN", "program": "dft", "energy_above_hull_meV_per_atom": 0, "magnetic_order": "none"}, "notes_on_the_results": {"notes": ["Without the coupling, neither edge is a threefold level that lies clear of the other bands, so no split-off energy is given.", "Spins at the valence edge: the band's two branches lie 1.5 meV apart. The edge lies 0.171 Å⁻¹ from Γ, where time reversal makes them meet, and 4.4 meV higher than the band there. That is more than the splitting, so the edge has been moved by something else, and no Rashba coefficient describes it.", "Spins at the conduction edge: the band's two branches lie within 1 meV of each other. Near Γ they have no splitting that is linear in k, or one with a coefficient under 0.05 eV Å."]}, "run_times": {"this_property": ["r²SCAN+SOC single point with band energies (14 atoms, 45 k-points, with a search for the band edges): 62 s on 16 vCPUs (AMD EPYC)."]}}